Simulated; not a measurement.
{"formula": "CeBi2O4Te", "space_group": "P4/mmm", "property": "Bader charges", "method": {"name": "r²SCAN+U (U = 1 eV on Ce), with Bader's analysis of the density", "program": "our DFT code", "known_error": "In our tests on over 100 crystals, our DFT code's and VASP's mean charges of an element differed by 0.01 e in the median, and by about 0.3 e at most, in perchlorates, where our DFT code's match a calculation with all the electrons."}, "notes": ["A Bader charge is not an oxidation state: in a salt it's usually smaller, and in an alloy it also counts how the atoms share the space.", "Our own script averages the atoms' charges, and gives any maximum of the density on a bond between two like atoms of a non-metal or metalloid to those atoms.", "Electrons between the atoms, as in an electride, count as an atom's unless the density has a maximum there.", "The values leave out spin–orbit coupling.", "The remaining notes are on the crystal's structure and ground state.", "r²SCAN+U can choose the wrong magnetic order, or give one to a crystal that really has none."], "caution": "The crystal's structure or ground state is in some doubt; see the notes after the results.", "values": {"mean_charges_e": {"Ce": 2.42, "Bi": 1.71, "O": -1.25, "Te": -0.86}, "mean_basin_volumes_Å3": {"Ce": 15.3, "Bi": 19.6, "O": 12.9, "Te": 36.5}}, "structure": {"cell": {"a": 3.926, "c": 9.26}, "sites": [["Ce", "1a", 0, 0, 0], ["Bi", "2h", 0.5, 0.5, 0.2794], ["O", "4i", 0, 0.5, 0.1469], ["Te", "1b", 0, 0, 0.5]], "relaxed_in": "r²SCAN+U (U = 1 eV on Ce)", "starting_structure": "a calculated one from the Alexandria database"}, "ground_state": {"method": "r²SCAN+U", "program": "our DFT code", "energy_above_hull_meV_per_atom": 19, "magnetic_order": "ferromagnetic", "kind_of_order_is_decided_in_this_method": false}, "notes_on_the_results": {"notes": ["The remaining notes are on the crystal's structure and ground state.", "The magnetic order is undecided, since no order with opposed spins was tried.", "The crystal comes out as a metal with its U, which suits insulators: a U favours moments, and an order of charges or orbitals that would open a gap can be missed.", "Spin–orbit coupling takes the ground state's density of states at the Fermi level from 0.32 to 0.18 per eV per atom.", "The moments vanish in a run with spin–orbit coupling, so the magnetic order that is given may exist only without it."]}, "run_times": {"this_property": ["Our DFT code, r²SCAN+U single point with Bader charges (8 atoms, 600 k-points, spin-polarised): 2.0 min on 4 vCPUs (Intel Xeon)."]}}